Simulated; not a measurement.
{"series": "Guests put into the same voids of amorphous W₅₀Si₂₀N₃₀, in which only the guest changes", "guest": "Ta", "host": "amorphous W₅₀Si₂₀N₃₀", "what": "One extra Ta atom, put in turn into each cell's roomiest void and the roomiest that lies 4.5 Å or more from that, and the lowest way that was found out of the place in which it comes to rest. That can be the site of a host atom, which it has pushed away. These are single hops, often uphill or with neighbours moving too, and not a path across the film.", "method": "Plane-wave PAW DFT in our DFT code, in neutral cells at the host's own lattice, with a Gaussian smearing of 0.1 eV and no vibrational terms. r²SCAN relaxed the atoms to about 0.025 eV/Å, and ran climbing-image elastic bands to 0.06, at the one k-point (¼, ¼, ¼) and without the program's default test that a top has only one unstable direction. Its energies are single points with a search for lower electronic states, on a shifted 2×2×2 mesh, with a smooth cutoff centred on 510 eV, and are extrapolated to no smearing. PBEsol and RPBE have the same structures, scaled to the host's volume in that functional, with no relaxation or search of their own, so a very low barrier can come out negative. They start from r²SCAN's state, or for a foreign guest from V to Ni afresh, with a moment on it.", "search": "The learned potential PET-MAD-S 1.6 let the guest fall, up to six times, to any lower state that it found within 2 Å or behind a barrier under 0.3 eV. It then pulled it in up to 16 directions until it rested in a well 2 Å or more away, and relaxed up to six of those paths. r²SCAN ran up to four of the lowest. From r²SCAN's start, another learned potential then made bands to up to 32 points around the guest, and r²SCAN ran up to three of the lowest. Where r²SCAN met a lower start, both searches proposed again from there, for up to six rounds in all. r²SCAN's lowest band from the last start that moves the guest 1.8 Å or more is given, with any that ends in a well preferred.", "definitions": "The solution energy is the cell's with the guest, less the host's and that of an atom of the guest's element. Where the host relaxed to a lower state once the guest was taken out, that state is the reference (host_settled_by_eV). The barrier is the path's top over its start, and the top over the element is the sum of those two. Any settling of the glass along the path counts in its top and end. Where the guest's resting place includes the chief moves of a still lower state, which the same cell reached once a guest was taken out in another run, that one is the reference (host_settled_in_another_run_by_eV). An element's reference is its crystal, relaxed in each functional: body-centred cubic Ta. A rate is (kT/h) exp(−barrier/kT), with that prefactor assumed, for a guest that is already at the start. It ignores the hop back, and so is no rate of diffusion. Neighbours lie within 0.45 Å of the sum of the two covalent radii. Charges and volumes are Bader's, and are null where the program warned of unstable basins at or beside the guest, and for Be, whose charges proved erratic. Moments are Hirshfeld's, and in a host that is otherwise no magnet a small one on the cell alone may be an artefact. atoms_near lists those within 3.6 Å of the guest, by their x, y and z from it in Å. band is at the one k-point, and gives each image's distance of the guest from its start in Å, and its energy in eV. Of the other bands, an unfinished one was usually stopped as too high, so its top is no saddle, and one to no well ends under 0.05 eV below its top. band's_warnings are the program's own codes. estimated_change_at_a_relaxed_volume_eV comes from the pressures and the bulk modulus, and isn't included in any value.", "lab_check": "This missed its check. It rests on three loose measurements of Cu's activation energy, with a mark of 25% on average. The last probably includes the energy of solution, and our mean top over the element is 58% under it. We found no value that we could use for amorphous Ta–N, Ta–Si–N, Ti–Si–N, W–N or a carbide. In 32 scored cases in metallic glasses the same barrier was on average 53% off, and too low in all. So these single hops' barriers and rates shouldn't be taken for those of long-range diffusion. No solution energy was checked.", "known_errors": "Sites differ, so in nitrides and carbides a case's mean solution energy has a standard error of about 0.24 eV (34% of its typical size), and its mean barrier one of 0.23 eV (18%). In other hosts those are 0.16 eV (26%) and 0.18 eV (16%). A missed path leaves a barrier too high, and a missed site leaves a solution energy too high and usually its barrier too low. A settling of the glass that no run exposed counts as binding, and leaves a solution energy too low. The later rounds of the search lowered the first round's top by over 0.1 eV in 161 of 791 voids. In 5% of hops the motion across the top is chiefly the host's, so the barrier of the guest's own step may differ. In 15 cases, a search twice as hard from another seed moved 90 solution energies by a mean of 0.24 eV (31% of their mean size): 22 down and 14 up by over 0.1 eV, and at worst by 2.0. It moved 88 barriers by a mean of 0.29 eV (22% of their mean size): 22 down and 24 up by over 0.1 eV, and at worst by 2.5. It moved those 15 cases' mean barriers by a mean of 0.16 eV (12% of their mean size). Going from the one k-point to the mesh moved 1309 barriers of voids and vacancies by a mean of 0.05 eV (5% of their mean size), and a 3×3×3 mesh then moved 16 voids' barriers by a mean of 0.02 eV (1% of their mean size). VASP's r²SCAN, on the same structures, differed from 23 barriers by a mean of 0.005 eV (0.5% of their mean size). The test of a top's order left 13 voids' barriers unchanged, 12 of them in metallic glasses. Three more, in trial cells of nitrides, gave no comparison, as the repeat found a lower start. No larger cell was tried.", "note": "These cells have only 0.4 to 0.9 N beside each Si, against 2.2 to 3.2 in our W–Si–N glasses with more N. So fast a quench may leave too few Si–N bonds, and the effect on these values is untested.", "the_host": {"cells": "3 periodic cells with no surface, chosen from four or five for a low energy and no strong Bragg peak, though so small a cell can be partly ordered or demixed. Learned potentials quenched them from the melt (NEP89, under 1 GPa, at about 8 and 30 K/ps; PET-MAD-S 1.6 at about 200 K/ps), with springs to keep hot anions from pairing. The learned PET-MAD-S 1.6 annealed each briefly and kept whichever of 340 or more local disturbances, swaps of unlike atoms among them, lowered it, and r²SCAN relaxed it to about zero stress. Such a glass can still settle further, and a deposited film can be more porous, less pure or crystalline.", "atoms_in_a_cell": {"N": 33, "Si": 22, "W": 55}, "in_r²SCAN_without_spin": {"density_g_cm3": 13.04, "one_cell's_rough_bulk_modulus_GPa": 250, "states_at_the_Fermi_level_per_eV_and_atom": 0.35, "mean_Bader_charges_e": {"N": -1.6, "Si": 0.22, "W": 0.87}}}, "over_the_voids": {"solution_energy_eV": {"count": 6, "mean": {"r²SCAN": -0.97, "PBEsol": -1.12, "RPBE": -0.78}, "r²SCAN's_range": [-1.55], "r²SCAN's_standard_error": 0.17, "methods'_agreement_beyond_0.05_eV": {"on_each_member's_sign": {"agree": 6, "disagree": 0}, "on_each_pair's_order": {"agree": 9, "disagree": 3, "too_close_to_tell": 3}}}, "barrier_eV": {"count": 6, "mean": {"r²SCAN": 2.67, "PBEsol": 2.57, "RPBE": 2.4}, "r²SCAN's_range": [4.02], "r²SCAN's_standard_error": 0.49, "methods'_agreement_beyond_0.05_eV": {"on_each_member's_sign": {"agree": 6, "disagree": 0}, "on_each_pair's_order": {"agree": 14, "disagree": 1}}}, "top_over_the_element_eV": {"count": 6, "mean": {"r²SCAN": 1.7, "PBEsol": 1.45, "RPBE": 1.62}, "r²SCAN's_range": [3.15], "r²SCAN's_standard_error": 0.42, "methods'_agreement_beyond_0.05_eV": {"on_each_member's_sign": {"agree": 6, "disagree": 0}, "on_each_pair's_order": {"agree": 15, "disagree": 0}}}}, "voids": [{"cell": 1, "doubts": ["Some of these results are doubtful; see the notes after them."], "solution_energy_eV": {"r²SCAN": -1.1, "PBEsol": -1.18, "RPBE": -1.14}, "barrier_eV": {"r²SCAN": 3.89, "PBEsol": 3.85, "RPBE": 3.72}, "top_over_the_element_eV": {"r²SCAN": 2.8, "PBEsol": 2.67, "RPBE": 2.58}, "end_over_start_eV": {"r²SCAN": 1.1, "PBEsol": 1.11, "RPBE": 0.99}, "log10_of_the_hop's_rate_per_s": {"100 °C": {"r²SCAN": -39.7, "PBEsol": -39.1, "RPBE": -37.3, "spread": 2.4}, "400 °C": {"r²SCAN": -16.0, "PBEsol": -15.7, "RPBE": -14.7, "spread": 1.3}}, "host_settled_in_another_run_by_eV": {"r²SCAN": 0.17}, "in_r²SCAN": {"start's_distance_from_the_void_Å": 1.6, "at_the_start": {"neighbours": {"N": {"count": 1, "shortest_Å": 2.19, "mean_Å": 2.19}, "Si": {"count": 3, "shortest_Å": 2.59, "mean_Å": 2.71}, "W": {"count": 11, "shortest_Å": 2.7, "mean_Å": 3.11}}, "charge_e": 1.22, "volume_Å³": 13.9, "moment_μB": 0.0}, "host_atoms_displaced_over_1_Å_at_the_start": {"N": 3, "Si": 3, "W": 2}, "rise_in_the_cell's_pressure_on_insertion_GPa": 3.4, "estimated_change_at_a_relaxed_volume_eV": {"solution_energy": -0.21, "barrier": -0.22}, "at_the_top": {"neighbours": {"N": {"count": 2, "shortest_Å": 2.1, "mean_Å": 2.12}, "Si": {"count": 3, "shortest_Å": 2.44, "mean_Å": 2.75}, "W": {"count": 8, "shortest_Å": 2.61, "mean_Å": 3.0}}, "charge_e": 1.3, "volume_Å³": 13.3, "moment_μB": 0.0, "atoms_near": "N 0.68 -1.98 0.15; N -0.13 -0.50 2.08; Si 0.61 2.36 0.11; W -2.26 -0.67 -1.12; W -1.26 -2.08 1.34; W 0.09 -2.14 -1.87; W 2.56 1.10 0.58; Si -2.55 1.12 0.62; W 2.56 -1.33 -0.60; Si -0.63 0.19 -2.90; W -1.38 2.32 -1.75; N 2.82 -0.71 1.49; W 1.51 -2.12 2.09; W 1.54 0.47 3.02"}, "moving_most_across_the_top": "Si, 2.4 Å from the guest", "at_the_end": {"neighbours": {"Si": {"count": 3, "shortest_Å": 2.58, "mean_Å": 2.74}, "W": {"count": 9, "shortest_Å": 2.61, "mean_Å": 2.95}}, "charge_e": 0.96, "volume_Å³": 14.8, "moment_μB": 0.0}, "jump_Å": 2.43, "neighbours_left_behind": 10, "other_atoms_that_moved_over_1_Å": ["Si 3.2"], "band": [[0.0, 0.0], [0.1, 0.69], [0.4, 0.62], [0.8, 1.68], [1.7, 3.01], [1.9, 3.85], [1.9, 2.61], [1.8, 0.95], [1.9, 1.32], [2.3, 1.36], [2.4, 1.03]], "band's_warnings": ["neb_end_point"], "other_bands'_tops_eV": ["4.83 (unfinished)"], "moved_with_spin": false, "rise_in_the_cell's_pressure_from_start_to_top_GPa": 1.48}, "notes_on_the_results": {"doubts": ["The motion across the top is chiefly that of other atoms, so the barrier of the hopping atom's own step may differ."]}}, {"cell": 1, "solution_energy_eV": {"r²SCAN": -1.06, "PBEsol": -1.0, "RPBE": -0.7}, "barrier_eV": {"r²SCAN": 2.25, "PBEsol": 1.92, "RPBE": 1.93}, "top_over_the_element_eV": {"r²SCAN": 1.18, "PBEsol": 0.92, "RPBE": 1.23}, "end_over_start_eV": {"r²SCAN": 1.83, "PBEsol": 1.73, "RPBE": 1.61}, "log10_of_the_hop's_rate_per_s": {"100 °C": {"r²SCAN": -17.4, "PBEsol": -13.0, "RPBE": -13.1, "spread": 4.4}, "400 °C": {"r²SCAN": -3.7, "PBEsol": -1.2, "RPBE": -1.3, "spread": 2.5}}, "host_settled_in_another_run_by_eV": {"r²SCAN": 1.07}, "in_r²SCAN": {"start's_distance_from_the_void_Å": 0.7, "at_the_start": {"neighbours": {"N": {"count": 3, "shortest_Å": 2.02, "mean_Å": 2.08}, "Si": {"count": 2, "shortest_Å": 2.61, "mean_Å": 2.63}, "W": {"count": 8, "shortest_Å": 2.71, "mean_Å": 3.04}}, "charge_e": 1.61, "volume_Å³": 12.1, "moment_μB": 0.0, "atoms_near": "N 0.39 -1.69 1.03; N -0.64 2.00 0.03; N 1.75 0.74 0.95; Si 1.45 -0.18 -2.16; Si -2.31 -1.26 -0.31; W -2.18 1.10 -1.17; W 2.47 -1.15 0.18; W -0.94 -0.98 -2.39; W -1.47 -1.52 2.09; W 0.64 2.42 1.70; W -0.43 -3.19 -0.05; W 0.53 2.97 -1.34; Si -0.45 0.77 3.25; Si -2.04 2.78 0.87"}, "host_atoms_displaced_over_1_Å_at_the_start": {"N": 1, "W": 2}, "rise_in_the_cell's_pressure_on_insertion_GPa": 1.75, "estimated_change_at_a_relaxed_volume_eV": {"solution_energy": -0.05, "barrier": -0.05}, "at_the_top": {"neighbours": {"N": {"count": 3, "shortest_Å": 2.06, "mean_Å": 2.33}, "Si": {"count": 4, "shortest_Å": 2.43, "mean_Å": 2.63}, "W": {"count": 5, "shortest_Å": 2.63, "mean_Å": 2.96}}, "charge_e": 1.16, "volume_Å³": 13.5, "moment_μB": 0.0}, "moving_most_across_the_top": "Si, 2.4 Å from the guest", "at_the_end": {"neighbours": {"N": {"count": 3, "shortest_Å": 2.05, "mean_Å": 2.19}, "Si": {"count": 4, "shortest_Å": 2.59, "mean_Å": 2.75}, "W": {"count": 5, "shortest_Å": 2.62, "mean_Å": 2.93}}, "charge_e": 1.45, "volume_Å³": 13.5, "moment_μB": 0.0}, "jump_Å": 2.27, "neighbours_left_behind": 8, "other_atoms_that_moved_over_1_Å": ["Si 1.8", "W 1.2"], "band": [[0.0, 0.0], [0.2, 0.68], [0.5, 0.9], [0.5, 0.62], [0.7, 0.64], [1.3, 1.57], [1.9, 2.15], [2.0, 2.44], [2.3, 1.76], [2.4, 1.32], [2.3, 1.87]], "band's_warnings": ["neb_end_point"], "other_bands'_tops_eV": ["2.48", "2.50", "2.51", "3.11 (unfinished)", "3.33 (unfinished)"], "moved_with_spin": false, "rise_in_the_cell's_pressure_from_start_to_top_GPa": 0.68}}, {"cell": 2, "barrier_eV": {"PBEsol": 0.91, "RPBE": 0.88}, "end_over_start_eV": {"PBEsol": 0.95, "RPBE": 0.87}, "log10_of_the_hop's_rate_per_s": {"100 °C": {"r²SCAN": -0.8, "PBEsol": 0.6, "RPBE": 1.0, "spread": 1.8}, "400 °C": {"r²SCAN": 5.6, "PBEsol": 6.3, "RPBE": 6.5, "spread": 0.9}}, "in_r²SCAN": {"start's_distance_from_the_void_Å": 1.4, "at_the_start": {"neighbours": {"N": {"count": 1, "shortest_Å": 2.32, "mean_Å": 2.32}, "Si": {"count": 3, "shortest_Å": 2.49, "mean_Å": 2.55}, "W": {"count": 9, "shortest_Å": 2.72, "mean_Å": 3.15}}, "charge_e": 0.99, "volume_Å³": 15.0, "moment_μB": 0.0, "atoms_near": "N 2.25 0.56 0.10; Si 0.27 1.94 -1.54; Si -1.90 0.99 1.34; Si 0.22 -0.76 2.50; W 1.97 0.12 -1.87; W -0.91 -2.63 0.50; W -2.19 1.40 -1.15; W 1.83 1.27 1.91; W -0.41 3.03 0.75; W 1.38 -2.40 -1.72; N -0.66 -2.76 -1.60; N 1.10 -3.12 0.20; W -2.41 -1.85 -1.64; N 0.90 -0.99 -3.25; W -3.42 -0.80 0.62"}, "host_atoms_displaced_over_1_Å_at_the_start": {"Si": 1}, "rise_in_the_cell's_pressure_on_insertion_GPa": 1.12, "estimated_change_at_a_relaxed_volume_eV": {"solution_energy": -0.03, "barrier": -0.04}, "at_the_top": {"neighbours": {"N": {"count": 3, "shortest_Å": 2.12, "mean_Å": 2.23}, "Si": {"count": 3, "shortest_Å": 2.67, "mean_Å": 2.81}, "W": {"count": 7, "shortest_Å": 2.71, "mean_Å": 2.94}}, "charge_e": 1.46, "volume_Å³": 13.1, "moment_μB": 0.0}, "moving_most_across_the_top": "Si, 5.0 Å from the guest", "at_the_end": {"neighbours": {"N": {"count": 4, "shortest_Å": 2.08, "mean_Å": 2.26}, "Si": {"count": 3, "shortest_Å": 2.76, "mean_Å": 2.93}, "W": {"count": 7, "shortest_Å": 2.71, "mean_Å": 3.04}}, "charge_e": 1.67, "volume_Å³": 12.7, "moment_μB": 0.0}, "jump_Å": 2.41, "neighbours_left_behind": 4, "other_atoms_that_moved_over_1_Å": ["Si 1.5", "W 1.2", "Si 1.1"], "band": [[0.0, 0.0], [0.5, 0.26], [0.6, 0.57], [0.7, 0.32], [1.0, 0.49], [1.3, 0.65], [1.6, 0.71], [1.8, 0.81], [2.0, 1.02], [2.2, 0.89], [2.4, 0.83]], "other_bands'_tops_eV": ["2.36", "2.60", "1.70 (unfinished)", "3.00 (unfinished)"], "moved_with_spin": false, "rise_in_the_cell's_pressure_from_start_to_top_GPa": 0.74}}, {"cell": 2, "doubts": ["Some of these results are doubtful; see the notes after them."], "solution_energy_eV": {"r²SCAN": -1.55, "PBEsol": -1.82, "RPBE": -1.15}, "barrier_eV": {"r²SCAN": 3.03, "PBEsol": 3.12, "RPBE": 2.57}, "top_over_the_element_eV": {"r²SCAN": 1.47, "PBEsol": 1.31, "RPBE": 1.42}, "end_over_start_eV": {"r²SCAN": 2.2, "PBEsol": 2.32, "RPBE": 1.87}, "log10_of_the_hop's_rate_per_s": {"100 °C": {"r²SCAN": -28.0, "PBEsol": -29.3, "RPBE": -21.9, "spread": 7.4}, "400 °C": {"r²SCAN": -9.5, "PBEsol": -10.2, "RPBE": -6.1, "spread": 4.1}}, "host_settled_by_eV": {"r²SCAN": 0.17}, "in_r²SCAN": {"start's_distance_from_the_void_Å": 0.9, "at_the_start": {"neighbours": {"N": {"count": 5, "shortest_Å": 2.1, "mean_Å": 2.23}, "Si": {"count": 1, "shortest_Å": 2.69, "mean_Å": 2.69}, "W": {"count": 11, "shortest_Å": 2.89, "mean_Å": 3.25}}, "charge_e": 1.95, "volume_Å³": 11.9, "moment_μB": 0.0, "atoms_near": "N 1.25 -1.23 1.17; N -0.42 -0.25 -2.13; N -2.17 -0.28 0.55; N 0.79 1.43 1.61; N -0.28 2.16 -0.80; Si 2.38 0.88 -0.88; W -2.50 0.01 -1.45; W 0.66 1.56 -2.49; W 2.59 0.41 1.48; W 1.63 -1.06 -2.32; W -0.70 -2.38 -1.77; W -0.76 2.73 1.15; W 0.10 -3.03 0.74; N -0.56 -0.82 3.10; W -2.94 1.55 1.29"}, "host_atoms_displaced_over_1_Å_at_the_start": {"N": 1, "Si": 3, "W": 2}, "rise_in_the_cell's_pressure_on_insertion_GPa": 0.76, "estimated_change_at_a_relaxed_volume_eV": {"solution_energy": 0.01, "barrier": -0.09}, "at_the_top": {"neighbours": {"N": {"count": 4, "shortest_Å": 2.05, "mean_Å": 2.24}, "Si": {"count": 1, "shortest_Å": 2.5, "mean_Å": 2.5}, "W": {"count": 9, "shortest_Å": 2.58, "mean_Å": 3.12}}, "charge_e": 1.74, "volume_Å³": 12.1, "moment_μB": 0.0}, "moving_most_across_the_top": "the guest", "at_the_end": {"neighbours": {"N": {"count": 3, "shortest_Å": 2.04, "mean_Å": 2.07}, "Si": {"count": 1, "shortest_Å": 2.52, "mean_Å": 2.52}, "W": {"count": 9, "shortest_Å": 2.72, "mean_Å": 2.96}}, "charge_e": 1.58, "volume_Å³": 12.4, "moment_μB": 0.0}, "jump_Å": 2.57, "neighbours_left_behind": 10, "other_atoms_that_moved_over_1_Å": ["Si 1.4", "W 1.1"], "band": [[0.0, 0.0], [0.2, 0.02], [0.1, 0.16], [0.3, 0.45], [0.4, 1.08], [1.1, 2.05], [1.8, 3.05], [2.5, 2.53], [2.5, 2.4], [2.6, 2.25]], "other_bands'_tops_eV": ["3.31", "3.46 (unfinished)", "4.46 (unfinished)"], "moved_with_spin": false, "rise_in_the_cell's_pressure_from_start_to_top_GPa": 2.11}, "notes_on_the_results": {"doubts": ["The guest was still finding lower places when its search ended, so fewer ways out of the last were tried."]}}, {"cell": 3, "doubts": ["Some of these results are doubtful; see the notes after them."], "solution_energy_eV": {"r²SCAN": -0.93, "PBEsol": -1.04, "RPBE": -0.81}, "barrier_eV": {"r²SCAN": 1.81, "PBEsol": 1.61, "RPBE": 1.69}, "top_over_the_element_eV": {"r²SCAN": 0.88, "PBEsol": 0.57, "RPBE": 0.88}, "end_over_start_eV": {"r²SCAN": 1.03, "PBEsol": 1.23}, "log10_of_the_hop's_rate_per_s": {"100 °C": {"r²SCAN": -11.5, "PBEsol": -8.9, "RPBE": -10.0, "spread": 2.6}, "400 °C": {"r²SCAN": -0.4, "PBEsol": 1.1, "RPBE": 0.5, "spread": 1.5}}, "in_r²SCAN": {"start's_distance_from_the_void_Å": 0.8, "at_the_start": {"neighbours": {"N": {"count": 5, "shortest_Å": 1.98, "mean_Å": 2.18}, "Si": {"count": 3, "shortest_Å": 2.62, "mean_Å": 2.87}, "W": {"count": 8, "shortest_Å": 2.88, "mean_Å": 3.3}}, "charge_e": 2.15, "volume_Å³": 11.2, "moment_μB": 0.0, "atoms_near": "N 1.04 -1.47 0.83; N -0.85 0.82 1.67; N -0.88 -0.85 -1.65; N 1.57 0.54 -1.44; N 1.68 1.32 1.49; Si -2.23 -1.29 -0.44; Si -0.82 2.46 0.94; W 0.66 2.52 -1.22; W 0.87 -1.45 -2.55; W -2.78 0.30 1.45; W -0.93 0.84 -2.91; Si 2.56 -1.04 1.67; W 2.97 1.50 -0.03; Si -1.87 2.53 -1.40; W 0.47 1.43 3.12; N 3.46 -0.49 0.17"}, "host_atoms_displaced_over_1_Å_at_the_start": {"N": 4, "W": 3}, "rise_in_the_cell's_pressure_on_insertion_GPa": 2.5, "estimated_change_at_a_relaxed_volume_eV": {"solution_energy": -0.13, "barrier": 0.06}, "at_the_top": {"neighbours": {"N": {"count": 4, "shortest_Å": 2.03, "mean_Å": 2.2}, "Si": {"count": 3, "shortest_Å": 2.36, "mean_Å": 2.66}, "W": {"count": 6, "shortest_Å": 2.71, "mean_Å": 3.06}}, "charge_e": 1.58, "volume_Å³": 12.2, "moment_μB": 0.0, "atoms_near": "N -1.15 -0.78 -1.48; N 1.87 0.40 -1.07; N -0.53 0.48 2.09; N 1.12 -1.62 1.29; Si -0.73 -1.58 1.59; Si -0.55 2.17 1.42; W 0.97 2.40 -0.80; W 1.04 -1.55 -2.11; W -0.62 0.79 -2.68; Si -1.61 2.33 -0.93; N 2.00 1.15 2.00; W -3.06 0.29 -0.92; W -2.59 0.14 2.00; W 3.19 1.39 0.45; Si 2.68 -1.12 2.12"}, "moving_most_across_the_top": "Si, 2.4 Å from the guest", "at_the_end": {"neighbours": {"N": {"count": 3, "shortest_Å": 2.09, "mean_Å": 2.21}, "Si": {"count": 2, "shortest_Å": 3.01, "mean_Å": 3.04}, "W": {"count": 10, "shortest_Å": 2.79, "mean_Å": 3.2}}, "charge_e": 1.56, "volume_Å³": 15.3, "moment_μB": 0.0}, "jump_Å": 4.03, "neighbours_left_behind": 13, "other_atoms_that_moved_over_1_Å": ["W 2.7", "Si 2.5", "N 2.4"], "band": [[0.0, 0.0], [0.3, 0.55], [0.6, 1.67], [0.5, 0.16], [0.8, -0.05], [1.7, -1.83], [1.9, -0.73], [2.3, 0.37], [2.7, 1.45], [3.3, 1.47], [4.0, 1.05]], "band's_warnings": ["neb_end_point"], "other_bands'_tops_eV": ["1.78", "1.78", "2.19 (unfinished)", "2.28 (unfinished)", "2.86 (unfinished)"], "moved_with_spin": false, "rise_in_the_cell's_pressure_from_start_to_top_GPa": -0.65}, "notes_on_the_results": {"doubts": ["The motion across the top is chiefly that of other atoms, so the barrier of the hopping atom's own step may differ.", "Between its ends the band dips 1.8 eV below both, so the barrier isn't that of leaving the lowest state on the way."]}}, {"cell": 3, "took_the_site_of_a_host_atom": "Si", "doubts": ["Some of these results are doubtful; see the notes after them."], "solution_energy_eV": {"r²SCAN": -0.86, "PBEsol": -1.21, "RPBE": -0.73}, "barrier_eV": {"r²SCAN": 4.02, "PBEsol": 4.02, "RPBE": 3.62}, "top_over_the_element_eV": {"r²SCAN": 3.15, "PBEsol": 2.81, "RPBE": 2.89}, "end_over_start_eV": {"r²SCAN": 3.38, "PBEsol": 3.37, "RPBE": 3.01}, "log10_of_the_hop's_rate_per_s": {"100 °C": {"r²SCAN": -41.4, "PBEsol": -41.4, "RPBE": -36.0, "spread": 5.4}, "400 °C": {"r²SCAN": -16.9, "PBEsol": -16.9, "RPBE": -13.9, "spread": 3.0}}, "in_r²SCAN": {"start's_distance_from_the_void_Å": 1.8, "at_the_start": {"neighbours": {"N": {"count": 1, "shortest_Å": 2.12, "mean_Å": 2.12}, "Si": {"count": 1, "shortest_Å": 2.72, "mean_Å": 2.72}, "W": {"count": 12, "shortest_Å": 2.76, "mean_Å": 3.0}}, "charge_e": 1.12, "volume_Å³": 13.8, "moment_μB": 0.0, "atoms_near": "N -1.41 1.54 0.38; Si 1.45 0.79 -2.16; W -2.52 -0.09 1.12; W 0.76 -2.00 -1.81; W -1.06 -2.59 0.42; W -0.69 2.34 -1.43; W -0.36 1.94 2.07; W 2.78 -0.60 -0.52; W 1.93 2.21 -0.12; W -0.33 -0.88 2.79; W 1.98 0.51 2.17; W 1.57 -2.30 1.16; N -1.23 -2.48 -1.56; W -0.65 0.36 -3.37"}, "host_atoms_displaced_over_1_Å_at_the_start": {"N": 2, "Si": 2, "W": 1}, "rise_in_the_cell's_pressure_on_insertion_GPa": 2.02, "estimated_change_at_a_relaxed_volume_eV": {"solution_energy": -0.09, "barrier": -0.24}, "at_the_top": {"neighbours": {"N": {"count": 2, "shortest_Å": 2.08, "mean_Å": 2.08}, "Si": {"count": 2, "shortest_Å": 2.72, "mean_Å": 2.83}, "W": {"count": 9, "shortest_Å": 2.61, "mean_Å": 3.01}}, "charge_e": 1.23, "volume_Å³": 13.3, "moment_μB": 0.0, "atoms_near": "N 0.82 -1.89 -0.29; N -2.01 0.49 -0.27; W -0.10 -1.49 -2.13; W 1.38 1.05 -2.06; Si 2.34 0.43 1.33; W -0.72 0.59 2.64; W 0.85 -1.99 1.81; N 0.01 2.37 1.66; W -1.69 2.35 0.37; Si -1.61 -1.77 1.68; W 1.27 2.73 0.12; W 2.81 -1.44 -0.55; W -2.86 -0.46 -1.70; Si -0.97 0.95 -3.11"}, "moving_most_across_the_top": "Si, 2.7 Å from the guest", "at_the_end": {"neighbours": {"N": {"count": 2, "shortest_Å": 2.11, "mean_Å": 2.26}, "Si": {"count": 2, "shortest_Å": 2.84, "mean_Å": 2.86}, "W": {"count": 9, "shortest_Å": 2.65, "mean_Å": 2.98}}, "charge_e": 1.25, "volume_Å³": 13.8, "moment_μB": 0.0}, "jump_Å": 2.79, "neighbours_left_behind": 7, "other_atoms_that_moved_over_1_Å": ["Si 2.6", "N 1.8", "W 1.4", "W 1.2"], "band": [[0.0, 0.0], [0.3, 0.43], [1.1, 2.43], [2.0, 3.48], [2.5, 3.83], [2.7, 3.53], [2.8, 3.11]], "other_bands'_tops_eV": ["7.00 (unfinished)", "7.15 (unfinished)"], "moved_with_spin": false, "rise_in_the_cell's_pressure_from_start_to_top_GPa": 2.09}, "notes_on_the_results": {"doubts": ["The guest was still finding lower places when its search ended, so fewer ways out of the last were tried."]}}], "run_times": ["a search for paths on the learned potential PET-MAD-S 1.6 (111 atoms): 6,353 s on 16 vCPUs (Intel Xeon).", "r²SCAN relaxations and elastic bands in our DFT code, for a guest in a void, 30 runs (111 atoms): 32 to 165 s each on one H100.", "searches for saddles and their ends with a learned potential, and not DFT, 17 runs (111 atoms): 22 to 124 s each on one shared H100.", "searches for lower electronic states, and single points in r²SCAN, PBEsol and RPBE, in our DFT code, 8 runs (110 to 111 atoms): 31 to 89 s each on one H100.", "a search for paths on the learned potential PET-MAD-S 1.6, 7 runs (111 atoms): 1,386 to 2,782 s each on 4 vCPUs (AMD EPYC, Intel Xeon).", "r²SCAN relaxation of an element's crystal in our DFT code (1 atoms): 11 s on 8 vCPUs (AMD EPYC).", "PBEsol relaxation of an element's crystal in our DFT code (1 atoms): 8 s on 8 vCPUs (AMD EPYC).", "RPBE relaxation of an element's crystal in our DFT code (1 atoms): 9 s on 8 vCPUs (AMD EPYC).", "searches for lower electronic states, and single points in r²SCAN, PBEsol and RPBE, in our DFT code, 3 runs (110 atoms): 29 to 40 s each on one H200."]}